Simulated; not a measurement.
{"formula": "VCrP2", "space_group": "P-3m1", "property": "altermagnetism and spin splitting", "method": {"name": "r²SCAN", "program": "dft", "known_error": "Its classing of a given order agreed with a second analysis for all 137 antiferromagnets in our tests, so it is as sure as the calculated order and structure."}, "notes": ["These values belong to the calculated collinear order, which may well not be the real one, and another order would have others.", "The remaining notes are on the crystal's structure and ground state.", "r²SCAN can give a metal moments that are too large, or that the real one lacks, and can choose the wrong order."], "caution": "The crystal's structure or ground state is in some doubt; see the notes after the results.", "values": {"is_altermagnet": false, "largest_spin_moment_within_a_sphere_μB": 2.41}, "structure": {"cell": {"a": 3.342, "c": 5.853}, "sites": [["V", "1a", 0, 0, 0], ["Cr", "1b", 0, 0, 0.5], ["P", "2d", "1/3", "2/3", 0.2542]], "relaxed_in": "r²SCAN", "starting_structure": "a calculated one from the Alexandria database"}, "ground_state": {"method": "r²SCAN", "program": "dft", "energy_above_hull_meV_per_atom": 0, "magnetic_order": "antiferromagnetic"}, "notes_on_the_results": {"notes": ["In the calculated order, spins are parallel out to 2.93 Å, and opposed in 2/3 of the Cr–Cr pairs at 3.34 Å and in 2/3 of the V–V pairs at 3.34 Å. The real crystal's pattern can be another.", "It isn't an altermagnet, since a translation takes one spin's atoms to the other's, which makes the two spins' bands the same at every k-point. None of the orders that were searched is one.", "The remaining notes are on the crystal's structure and ground state.", "In its magnetic order, a distortion strains the crystal by up to 1.3% and shifts atoms by up to 0.02 Å, which is averaged out in the structure that is given."]}}